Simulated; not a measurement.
{"formula": "Ba3MnO5", "space_group": "I4/mcm", "property": "relaxed structure and formation energy", "method": {"name": "r²SCAN+U (U = 1.7 eV on Mn)", "program": "dft", "known_error": "On oxides and halides with a U in our tests, it missed measured formation enthalpies by 0.03 eV per atom and volumes by 1% on average. Its competing phases and elements may have used any of our builds. Put on one zero, their energies agreed within 0.13 meV per atom in nine of ten, but about one magnetic run in fifty ended in another state."}, "notes": ["A learned potential took the relaxation's first steps, and DFT finished it. No distortion of lower symmetry was looked for, except any that an order of spins or orbitals brings, so the crystal may be unstable against one.", "The hull is built from a list of measured and predicted phases of these elements, in the same method. Most of those were relaxed by a learned potential and then loosely by DFT, which in a few left the potential's cell as it was.", "The energies of the metals with a U, and of O₂, F₂ and Cl₂, each have a shift that is fitted to measured formation enthalpies.", "A label such as Ba1 counts that element's sites, in the structure's order.", "The formation energy is relative to bcc Ba, Mn's fitted energy and O₂'s fitted energy.", "Our list of phases has no other structure of this formula, so none was compared.", "The relaxed crystal is itself among the listed phases, one from the Materials Project.", "In our tests on oxides, the gap in r²SCAN with a U missed measured ones by 0.5 eV on average, and was about as often too wide as too narrow.", "r²SCAN+U can choose the wrong magnetic order, or give one to a crystal that really has none."], "caution": "Some of these results are doubtful; see the notes after them.", "structure": {"cell": {"a": 7.225, "c": 11.944}, "sites": [["Ba", "4a", 0, 0, 0.25], ["Ba", "8h", 0.1776, 0.6776, 0], ["Mn", "4b", 0, 0.5, 0.25], ["O", "4c", 0, 0, 0], ["O", "16l", 0.1305, 0.6305, 0.3481]], "relaxed_in": "r²SCAN+U (U = 1.7 eV on Mn)", "before_relaxation": {"source": "a calculated one from the Materials Project", "space_group": "I4/mcm", "cell": {"a": 7.333, "c": 12.104}, "sites": [["Ba", "4a", 0, 0, 0.25], ["Ba", "8h", 0.1784, 0.6784, 0], ["Mn", "4b", 0, 0.5, 0.25], ["O", "4c", 0, 0, 0], ["O", "16l", 0.1306, 0.6306, 0.3487]]}}, "values": {"formation_energy_eV_per_atom": -2.64, "energy_above_hull_meV_per_atom": 52, "band_gap_eV": 1.36, "gap_is_direct": false, "least_direct_gap_eV": 1.42, "density_g_per_cm3": 5.83, "volume_Å3_per_atom": 17.32, "magnetic_order": "antiferromagnetic", "kind_of_order_is_decided_in_this_method": true, "net_moment_μB_per_formula_unit": 0.0, "dimensions_of_bonding": 3, "is_polar": false, "nearest_neighbours_Å": {"Mn–O": 1.77, "Ba–O": 2.66}, "neighbours": {"Ba1": "10 O (2 at 2.99 and 8 at 3.06 Å)", "Ba2": "8 O (2 at 2.66, 2 at 2.67 and 4 at 2.89 Å)", "Mn": "4 O at 1.77 Å [MnO₄ tetrahedron, angles 97 to 116°]", "O1": "6 Ba (4 at 2.66 and 2 at 2.99 Å)", "O2": "1 Mn at 1.77 Å and 5 Ba (1 at 2.67, 2 at 2.89 and 2 at 3.06 Å)"}, "shortest_distances_of_other_pairs_Å": {"Ba–Mn": 3.49, "Ba–Ba": 3.63}, "lowest_mixture_of_other_formulas": [{"formula": "Ba4Mn3O10", "space_group": "Cmce", "share_of_atoms": 0.63, "formation_energy_eV_per_atom": -2.608, "structure_is_from": "the Materials Project"}, {"formula": "BaO", "space_group": "Fm-3m", "share_of_atoms": 0.37, "formation_energy_eV_per_atom": -2.833, "structure_is_from": "the Materials Project"}], "energy_above_that_mixture_meV_per_atom": 52}, "notes_on_the_results": {"notes": ["Through its 10 O, Ba1 shares faces with 8 Ba, edges with 4 Ba and 4 Mn, and corners with 10 Ba. Through its 8 O, Ba2 shares faces with 9 Ba, edges with 2 Mn, and corners with 6 Ba and 2 Mn. Through its 4 O, Mn shares edges with 8 Ba, and corners with 4 Ba.", "Occupations of the d shells' natural orbitals, out of 1 for each spin, with U = 1.7 eV on Mn: Mn, majority 0.99 × 2, 0.98, 0.49 × 2 and minority 0.31 × 2, 0.22, 0.19, 0.16.", "The electrons with a U may settle in several states, and this is the lowest that a search found in this cell.", "The band gap is indirect, from Γ to the zone-boundary point k = (0, 0, 1). The least direct gap lies at a point near k = (0.07, 0.07, 0). Here k is in the reciprocal axes of the conventional cell."]}, "run_times": {"relaxation_and_ground_state": ["r²SCAN+U single point, 15 runs: from 8 s (18 atoms, 16 k-points, spin-polarised, light settings) to 27 s (18 atoms, 5×5×5 k-mesh, spin-polarised) on 4 vCPUs, summing to 3.9 min.", "r²SCAN+U single point (36 atoms, 16 k-points, spin-polarised, light settings): 3 s on one H100 GPU.", "r²SCAN+U search for the lowest filling of the orbitals, 2 runs (18 atoms, 2×2×2 k-mesh, spin-polarised, light settings): 8 to 15 s each on 4 vCPUs.", "r²SCAN+U relaxation (18 atoms, 32 k-points, spin-polarised, 5 steps): 5 s on 16 vCPUs (AMD EPYC 9R45).", "r²SCAN+U single point with band energies (18 atoms, 5×5×5 k-mesh, bands at 42 k-points, spin-polarised): 4 s on one H100 GPU.", "r²SCAN+U single point with band energies (18 atoms, 5×5×5 k-mesh, bands at 11 k-points, spin-polarised): 52 s on 4 vCPUs (Intel Xeon 6975P-C).", "Together these used 22 vCPU-minutes and 7 s of an H100."]}}